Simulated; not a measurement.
{"formula": "Cs2SrCaI6", "space_group": "Fm-3m", "property": "effective masses", "method": {"name": "r²SCAN+rVV10 without spin–orbit coupling or phonons, as the bare bands' conductivity masses, averaged over each edge's carriers at 300 K", "program": "The DFT code and BoltzTraP2 26.3.1", "known_error": "In our tests against HSE06 with spin–orbit coupling, r²SCAN's mean masses were 8% off for the electrons of 12 semiconductors and 13% off for the holes of nine, which were mostly too light."}, "notes": ["The distance to the next band is the least at one k-point, among the states within 0.1 eV of the edge.", "Spin–orbit coupling on its heavy atoms can change the masses markedly.", "Spin–orbit coupling splits a degenerate valence top, and in our tests on nine cubic crystals made the holes' density-of-states mass 1.8 times lighter.", "The remaining notes are on the crystal's structure and ground state.", "The gap of a halide in r²SCAN+rVV10 is typically 25 to 35% too narrow, by our tests.", "With spin–orbit coupling a gap in r²SCAN+rVV10 is usually too narrow, so it needn't be nearer the real one than the gap without."], "values": {"electron_mass_mₑ": 0.58, "electron_density_of_states_mass_mₑ": 1.4, "effective_density_of_conduction_states_at_300_K_per_cm3": 4.1e+19, "conduction_bottom_at": "Γ", "distance_to_the_next_conduction_band_eV": 0.0, "hole_mass_mₑ": 1.4, "hole_density_of_states_mass_mₑ": 5.7, "effective_density_of_valence_states_at_300_K_per_cm3": 3.4e+20, "valence_top_at": "Γ", "distance_to_the_next_valence_band_eV": 0.0}, "structure": {"cell": {"a": 12.461}, "sites": [["Cs", "8c", 0.25, 0.25, 0.25], ["Sr", "4a", 0, 0, 0], ["Ca", "4b", 0.5, 0.5, 0.5], ["I", "24e", 0.2549, 0, 0]], "relaxed_in": "r²SCAN+rVV10", "starting_structure": "a calculated one from the Alexandria database"}, "ground_state": {"method": "r²SCAN+rVV10", "program": "dft", "energy_above_hull_meV_per_atom": 43, "magnetic_order": "none"}, "notes_on_the_results": {"notes": ["Three bands meet at the valence top, to within 5 meV."]}, "run_times": {"this_property": ["r²SCAN+rVV10 single point with band energies (10 atoms, 3×3×3 k-mesh, bands at 10 k-points): 11 s on 4 vCPUs (Intel Xeon).", "r²SCAN+rVV10 single point with band energies, 5 runs (10 atoms, 3×3×3 k-mesh): from 6 s (bands at 57 k-points) to 39 s (bands at 320 k-points) on 16 vCPUs (AMD EPYC), summing to 72 s.", "BoltzTraP2, band interpolation and Boltzmann transport (10 atoms, 10 bands, 282 irreducible k-points): 8 s on 4 vCPUs (AMD EPYC).", "Together these used 20 vCPU-minutes."]}}